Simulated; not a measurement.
{"property": "capture of carriers at a defect's level", "host": "wurtzite GaN", "formula": "GaN", "space_group": "P6_3mc", "defect": "P on a site of N next to an interstitial Be", "symbol": "P_N–Be_i", "level": "(+1/0)", "method": "Every value is calculated by DFT, and not measured, in our plane-wave PAW DFT code. Each is under its method's name: the screened hybrid HSE06; DD-r²SCAN, which is r²SCAN with a share of 1/ε∞ = 0.184 of unscreened exact exchange; the middle-range hybrid HISS; or plain r²SCAN, whose gap is too narrow. The cell has 156 sites, on r²SCAN's lattice, with one mean-value k-point and smooth cutoffs centred on 480 eV (HSE06 and HISS) and 510 eV (DD-r²SCAN and r²SCAN). Each charge's start came from a search of many sites, shapes and spins in r²SCAN and HSE06, on an earlier build. HSE06 relaxed those starts. To find two states that a downhill path joins, one charge's structure is then given the other charge and relaxed. Each method relaxed both states at those spins, and followed each along the line through the minima, with closed shells kept unpolarised. Lower electronic states were searched for at both minima's structures, and not at the other points. The points take a looser SCF tolerance than the default, which moved a test's energy by under 0.2 meV. Where the carrier leaves its orbital on the defect, the difference of the two curves is extended as a straight line. Levels have Kumagai and Oba's correction (Phys. Rev. B 89, 195205), and count from that method's own band edges. The ions beyond the cell are added, as a second vibration that a point charge displaces, to the relaxation energies, Huang–Rhys factors, light, barriers and cross-sections. Cross-sections follow Alkauskas, Yan and Van de Walle (Phys. Rev. B 90, 075202), on each method's anharmonic curves. All take HSE06's electron–phonon coupling with the bands within 26 meV of the edge, uncorrected for the cell's charge, and a point charge's Sommerfeld factor at HSE06's harmonic mean mass. That analysis is by our own code. There is no spin–orbit coupling, dispersion term, vibrational entropy or narrowing of the gap by vibrations.", "lab_check": {"result": "This kind missed most of the marks that were set before it was compared with measurements. Only its levels passed. The figures are HSE06's, mostly for Si, Ge and GaN, and no gate oxide or silicon nitride was checked.", "levels": "Passed in HSE06 and DD-r²SCAN, and missed in the other two. 55 of 57 were found, and missed by 0.13 eV on average (10% of the gap), and by up to 0.67. DD-r²SCAN's missed by 0.13, HISS's by 0.18 and r²SCAN's by 0.28. Differences within a host missed by 0.14 eV, which is 90% of their mean size, though those over 0.2 eV had the right sign in 93% of pairs. The only three in oxides (Ga₂O₃ and ZnO) were all about 0.4 eV too shallow (34 to 71% of their depth). HSE06's gaps of GaN and AlN are 8% too narrow, and the other hybrids' 5 to 16% too wide. Oxides' gaps may be further off.", "relaxation_energies": "Missed. 20 were too large by 0.17 eV on average (53% of the measured mean), as an offset and not a factor, and the other hybrids' were larger still. In GaN about 0.07 eV of that comes from how the measured ones are defined. Changes within a host were good to 28%, and those over 0.1 eV had the right sign in 96% of pairs. Ten phonon energies were 37% too low, largely as they leave out the ions beyond the cell.", "light": "Missed. All 16 energies were too low, by 0.45 eV on average (17%; DD-r²SCAN's missed by 12% and HISS's by 11%) and by up to 1.3 in ZnO, though changes over 0.2 eV within a host all had the right sign. Ten widths in GaN were within 11% on average, but their order was unreliable.", "cross_sections": "Missed badly. 30 of 44 got a value. The 16 that release under three times their relaxation energy were off by a median factor of 10, and by up to 10⁵. The other 14 were off by a median factor of about 6,000, and by up to 10¹⁰ or more, nearly all too low, as were all 7 at attractive centres.", "barriers": "Missed. The cross-sections' own had a value for only 11, which missed by 0.02 eV on average, or as much as their size. Of the 16 classical barriers on the curves, 8 were under 0.1 eV, and the rest were 0.12 to 2.3 eV. So a high barrier or a small cross-section here doesn't show that the real capture is slow."}, "known_error": "A random sample, of 69 levels of 25 defects, was repeated in HSE06 in a cell about twice as large, at one k-point. In gaps over 2 eV the levels moved by 0.3% of the gap on average, the relaxation energies by 1.5% of their mean and the barriers by 5% of theirs. In narrower gaps those were 1.3%, 7% and 27%, the last mostly in a few cases. Cross-sections typically moved under twofold, but at worst by over 10⁵ (in Ge). By the later, fuller set of those repeats, about one in nine distances between the minima, and one in seven Huang–Rhys factors, moved by 10% or more. Searching 26 crossings in all coordinates changed their barriers by about 20% of their mean, and lowered 5 by over 0.1 eV. In a small cell, VASP's HSE06 repeated 172 sums of the two relaxation energies to 0.3% of their mean in the wider gaps, and to 0.5% in the narrower. In one more it ended in another electronic state, and was 55% higher. A barrier that rests on an extended curve is rough. Searching 61 defects again, with three times the random moves, found a lower state at 7 of their 183 stable charges (4%).", "definitions": "Q is the mass-weighted distance along the straight line from the higher charge's minimum (x = 0) to the lower's (x = 1). A charge's relaxation energy is its energy at the other's structure above its own minimum. Its phonon energy is from the cell's curvature along Q about that minimum, and its Huang–Rhys factor counts the phonons in its relaxation. A barrier on the curves is the least classical energy at which the two states meet, with the carrier at its band's edge. Tunnelling or a crossing off the line can make a real activation energy far lower, and a repulsive centre's field adds to it. Marcus's is (released − λ)²/4λ, for the mean relaxation energy λ, where the two are within twofold. A capture is inverted if it releases more than the final charge's relaxation energy. Light's energies are vertical ones, between the level and that band's edge. They're given where they lie in the gap and both charges keep the carrier on the defect, and don't show that it glows. A width is at half height, for a Gaussian. It takes one vibration along the line for all those in the cell, and so is narrower than they would give wherever soft and stiff ones both take part. A cross-section is for direct capture by many phonons alone, into one final structure, and is the coefficient over √(3kT/m), with the density-of-states mass. It leaves out capture through excited or hydrogen-like states, other vibrations, Auger capture and light, so a real one can be far larger. The carrier is taken to be in its band, though many oxides trap holes by themselves. A host's atom between the sites, with an empty site beside it, has sometimes just swung aside by about 1 Å, with its bonds whole. A small v is a vacancy.", "notes_with_values_in_HSE06_unless_they_name_another_method": ["Some of these results are doubtful; see the notes after them."], "band_gap_eV": {"HSE06": 3.21, "DD-r²SCAN": 3.69, "HISS": 4.06, "r²SCAN": 2.36}, "level_above_valence_band_eV": {"HSE06": 2.33, "DD-r²SCAN": 2.56, "HISS": 2.67, "r²SCAN": 1.78}, "distance_between_the_minima_u½Å": {"HSE06": 4.14, "DD-r²SCAN": 4.01, "HISS": 3.76, "r²SCAN": 4.19}, "longest_move_of_an_atom_Å": {"HSE06": 0.4, "DD-r²SCAN": 0.4, "HISS": 0.38, "r²SCAN": 0.42}, "part_of_each_relaxation_energy_from_ions_beyond_the_cell_eV": 0.14, "states": [{"charge": 1, "net_spin_μB": 1, "structure_in_HSE06": "One Ga lies between the sites, with 2 N at 1.86 to 1.91 Å, 1 Be at 2.22 Å, 1 P at 2.23 Å and 2 Ga at 2.47 to 2.63 Å. One Be lies between the sites, with 3 N at 1.62 to 1.96 Å, 3 Ga at 2.22 to 2.43 Å and 1 P at 2.28 Å. One P lies on a 4-fold site of N, with 4 Ga at 2.22 to 2.27 Å and 1 Be at 2.28 Å. A 4-fold site of Ga is empty, 1.06 Å from the Ga, 1.37 Å from the Be and 1.89 Å from the P. Of the host's other atoms, these have drawn apart: Ga–N from 1.95 to 2.66 Å.", "relaxation_energy_eV": {"HSE06": 0.9, "DD-r²SCAN": 0.91, "HISS": 0.96, "r²SCAN": 0.82}, "phonon_energy_meV": {"HSE06": 20, "DD-r²SCAN": 21, "HISS": 23, "r²SCAN": 19}, "Huang_Rhys_factor": {"HSE06": 39.0, "DD-r²SCAN": 38.0, "HISS": 37.0, "r²SCAN": 37.0}}, {"charge": 0, "net_spin_μB": 0, "structure_in_HSE06": "One Ga lies between the sites, with 2 N at 1.93 to 1.94 Å, 1 Be at 2.16 Å, 2 Ga at 2.27 to 2.59 Å and 1 P at 2.29 Å. One Be lies between the sites, with 2 N at 1.54 to 1.56 Å, 2 Ga at 2.16 to 2.30 Å and 1 P at 2.23 Å. One P lies on a 4-fold site of N, with 1 Be at 2.23 Å and 4 Ga at 2.23 to 2.30 Å. A 4-fold site of Ga is empty, 1.21 Å from the Ga, 1.16 Å from the Be and 1.80 Å from the P. Of the host's other atoms, these have drawn apart: Ga–N from 1.95 to 3.10 Å.", "relaxation_energy_eV": {"HSE06": 1.0, "DD-r²SCAN": 1.03, "HISS": 1.11, "r²SCAN": 0.9}, "phonon_energy_meV": {"HSE06": 23, "DD-r²SCAN": 24, "HISS": 26, "r²SCAN": 23}, "Huang_Rhys_factor": {"HSE06": 38.0, "DD-r²SCAN": 38.0, "HISS": 38.0, "r²SCAN": 35.0}}], "electron_capture": {"reaction": "P_N–Be_i(+1) + e⁻ → P_N–Be_i(0)", "centre": "attractive", "energy_released_eV": {"HSE06": 0.89, "DD-r²SCAN": 1.13, "HISS": 1.39, "r²SCAN": 0.58}, "barrier_rests_on_an_extended_curve_in": "DD-r²SCAN", "barrier_on_the_curves_eV": {"HSE06": 0.0, "DD-r²SCAN": 0.0, "HISS": 0.02, "r²SCAN": 0.03}, "Marcus's_barrier_eV": {"HSE06": 0.0, "DD-r²SCAN": 0.01, "HISS": 0.03, "r²SCAN": 0.02}, "emitted_light_eV": {"DD-r²SCAN": 0.1, "HISS": 0.29}, "absorbed_light_that_frees_the_carrier_eV": {"HSE06": 1.79, "DD-r²SCAN": 2.04, "HISS": 2.35, "r²SCAN": 1.41}, "doubts_on_the_cross_section": "A value over 2.1e-13 cm² passes what s-wave scattering allows at 300 K, so it only shows that the capture is very fast.", "direct_multiphonon_cross_section_at_300_K_cm²": {"HSE06": 5.9e-13, "DD-r²SCAN": 6.4e-13, "HISS": 3.3e-13, "r²SCAN": 1.8e-13}, "its_range_among_the_hybrids_in_decades": 0.3, "in_HSE06": {"coupling_eV_per_u½Å": 0.07, "coupling_taken_at": "P_N–Be_i(0)", "Sommerfeld_factor_at_300_K": 7.4, "coefficient_at_300_K_cm³_per_s": 1.5e-05, "cross_section_cm²": {"150 K": 1.4e-12, "450 K": 3.4e-13}, "its_activation_energy_near_300_K_eV": -0.03}}, "hole_capture": {"reaction": "P_N–Be_i(0) + h⁺ → P_N–Be_i(+1)", "centre": "neutral", "energy_released_eV": {"HSE06": 2.33, "DD-r²SCAN": 2.56, "HISS": 2.67, "r²SCAN": 1.78}, "Marcus's_barrier_eV": {"HSE06": 0.5, "DD-r²SCAN": 0.65, "HISS": 0.65, "r²SCAN": 0.25}, "emitted_light_eV": {"HSE06": 1.43, "DD-r²SCAN": 1.65, "HISS": 1.71, "r²SCAN": 0.96}, "its_width_at_0_K_eV": {"HSE06": 0.38, "DD-r²SCAN": 0.38, "HISS": 0.4, "r²SCAN": 0.36}, "absorbed_light_that_frees_the_carrier_eV": {"DD-r²SCAN": 3.59, "HISS": 3.77}, "doubts_on_the_cross_section": "With the coupling at P_N–Be_i(0) instead, HSE06 gives 4.7e-24 cm².", "direct_multiphonon_cross_section_at_300_K_cm²": {"HSE06": 3.1e-22, "DD-r²SCAN": 2.3e-24, "HISS": 1.4e-24, "r²SCAN": 1.4e-18}, "its_range_among_the_hybrids_in_decades": 2.3, "in_HSE06": {"coupling_eV_per_u½Å": 0.017, "coupling_taken_at": "P_N–Be_i(+1)", "Sommerfeld_factor_at_300_K": 1.0, "coefficient_at_300_K_cm³_per_s": 3.1e-15, "cross_section_cm²": {"150 K": 3.6e-23, "450 K": 2.6e-21}, "its_activation_energy_near_300_K_eV": 0.12}}, "agreement_between_methods": {"the_level_lies": {"in the gap's upper half": "HSE06, DD-r²SCAN, HISS and r²SCAN"}, "the_lower_barrier_on_the_curves_is": {"the electron's": "HSE06, DD-r²SCAN, HISS and r²SCAN"}, "the_electron's_capture_is": {"not inverted": "HSE06 and r²SCAN", "inverted": "DD-r²SCAN and HISS"}, "the_hole's_capture_is": {"inverted": "HSE06, DD-r²SCAN, HISS and r²SCAN"}, "range_of_λ_among_the_hybrids_as_percent_of_its_mean": 8}, "atoms_in_HSE06": {"orbital_that_takes_the_carrier": "By Löwdin's projections at x = 0.5 and one k-point, which can make like atoms differ, it has 25% on Ga1 (mostly p), 16% on Ga7 (mostly p), 16% on N2 (mostly p), 12% on N5 (mostly p) and 6% on N6 (mostly p), and 6% on the half of the atoms that is furthest from the defect.", "bonds_and_near_distances_that_change_most_Å_from_+1_to_0": ["N4–Be1 1.962 → 2.460", "Ga6–Be1 2.431 → 2.661", "Ga1–Ga7 2.469 → 2.274", "N2–Be1 1.671 → 1.562", "Ga1–N3 1.859 → 1.945", "N1–Be1 1.622 → 1.542"], "columns": "atom | place at x = 0, in Å from the defect's middle | move to x = 1, in Å | moments at x = 0 and 1, in μB | Bader charges likewise", "nearest_atoms": ["Ga1 | -0.75 -0.23 0.89 | -0.22 -0.10 -0.10 | 0.24 0.00 | 1.09 0.86", "Be1 | 0.38 -0.79 -0.93 | 0.21 -0.08 0.33 | 0.02 0.00 | 1.69 1.67", "P1 | 0.21 1.39 -0.31 | 0.01 -0.09 0.01 | 0.04 0.00 | -1.29 -1.34", "N1 | 1.83 -1.36 -0.47 | 0.20 -0.06 0.01 | 0.00 0.00 | -1.89 -1.92", "N2 | -1.06 -1.51 -0.50 | 0.31 -0.17 -0.08 | 0.15 0.00 | -1.84 -1.91", "N3 | 0.06 -0.39 2.55 | -0.04 -0.01 -0.09 | 0.03 0.00 | -1.67 -1.67", "N4 | 0.23 -0.47 -2.86 | 0.02 0.04 -0.14 | 0.00 0.00 | -1.81 -1.71", "Ga2 | 1.98 2.48 0.47 | -0.02 -0.03 -0.01 | 0.01 0.00 | 1.54 1.53", "Ga3 | 0.16 1.47 -2.55 | 0.01 -0.02 0.02 | 0.01 0.00 | 1.56 1.54", "Ga4 | 1.97 -1.41 -2.42 | -0.05 0.04 -0.01 | 0.00 0.00 | 1.66 1.66", "Ga5 | -1.63 2.50 0.42 | 0.00 -0.04 0.00 | 0.03 0.00 | 1.53 1.53", "Ga6 | -1.48 -1.36 -2.38 | 0.12 0.02 0.04 | 0.01 0.00 | 1.70 1.70", "Ga7 | -3.18 -0.23 0.46 | -0.05 0.04 0.08 | 0.14 0.00 | 1.44 1.25", "N5 | -3.11 -0.38 2.43 | -0.10 0.04 0.12 | 0.11 0.00 | -1.66 -1.69", "N6 | -3.15 1.55 -0.30 | -0.05 0.06 0.01 | 0.06 0.00 | -1.67 -1.68"]}, "curves_in_HSE06": {"columns": "x | Q in u½Å | the cell's energy in eV above its own minimum, of P_N–Be_i(+1) | of P_N–Be_i(0). Brackets mark a point that the curve leaves out, as one charge's electrons are changing their state there or before it, and a dash one that wasn't obtained.", "points": ["-1.29 | -5.35 | 2.701 | –", "-1.06 | -4.38 | 1.491 | (2.867)", "-0.78 | -3.24 | 0.676 | (2.083)", "-0.43 | -1.76 | 0.168 | (1.475)", "0.00 | 0.00 | 0.000 | 0.858", "0.25 | 1.04 | 0.049 | 0.522", "0.50 | 2.07 | 0.191 | 0.249", "0.75 | 3.11 | 0.425 | 0.066", "1.00 | 4.14 | 0.758 | 0.000", "1.37 | 5.67 | 1.454 | 0.166", "1.69 | 7.01 | 2.300 | 0.622", "2.02 | 8.36 | 3.398 | 1.416", "2.35 | 9.74 | (4.782) | 2.611"]}, "host_crystal": {"primitive_cell_Å": ["3.1839 0.0000 0.0000", "-1.5920 2.7574 0.0000", "0.0000 0.0000 5.1846"], "supercell_matrix": [[3, -1, 1], [-2, -3, 2], [1, -2, -2]], "nearest_image_Å": 12.6, "means_over_directions_in_r²SCAN": {"optical_permittivity": 5.43, "static_permittivity": 9.95, "mean_longitudinal_optical_phonon_meV": 91}, "masses_of_one_band_and_valley_in_HSE06": {"electron": {"density_of_states": 0.2, "harmonic_mean": 0.2}, "hole": {"density_of_states": 1.4, "harmonic_mean": 0.51}}}, "notes_on_the_results": {"notes_with_values_in_HSE06_unless_they_name_another_method": ["This P_N–Be_i(+1) lies 0.59 eV above the lowest that was found at that charge, and so is metastable. The level between the two charges' lowest states is at 2.92 eV from the valence band's edge.", "P_N–Be_i(+1) is never the lowest charge (a negative U), by at least 0.15 eV: +2 and 0 are equal at 3.07 eV from the valence band's edge."]}, "run_times": ["HSE06 relaxation and search for lower electronic states in our DFT code, 4 runs (157 atoms): 22 to 35 s each on one H100.", "HSE06 in our DFT code: both charges' relaxations, the points of both curves, and the searches for lower electronic states (157 atoms): 168 s on one H100.", "HSE06 relaxation of the perfect supercell, and band edges in the primitive cell, in our DFT code (156 atoms): 19 s on one H200.", "HSE06 electron–phonon couplings with the band edges in our DFT code (157 atoms): 116 s on one H100.", "DD-r²SCAN in our DFT code: both charges' relaxations, the points of both curves, and the searches for lower electronic states (157 atoms): 228 s on one H100.", "DD-r²SCAN relaxation of the perfect supercell, and band edges in the primitive cell, in our DFT code (156 atoms): 17 s on one H200.", "HISS in our DFT code: both charges' relaxations, the points of both curves, and the searches for lower electronic states (157 atoms): 255 s on one H100.", "HISS relaxation of the perfect supercell, and band edges in the primitive cell, in our DFT code (156 atoms): 28 s on one H200.", "r²SCAN in our DFT code: both charges' relaxations, the points of both curves, and the searches for lower electronic states (157 atoms): 711 s on 32 vCPUs (Intel Xeon 6975P-C).", "r²SCAN relaxation of the perfect supercell, and band edges in the primitive cell, in our DFT code (156 atoms): 12 s on one H200."]}